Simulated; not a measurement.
{"material": "amorphous MgSrO₂ on 4H-SiC", "family": "amorphous insulators on GaN and silicon carbide", "design": {"channel": "4H-SiC", "host": "Mg", "guest": "Sr", "share": 0.5, "nitrogen": 0}, "what": "one cell of amorphous MgSrO₂", "formula": "Mg29Sr29O58", "method": "Quenched from the melt with the learned potential PET-MAD, which also gave the vibrations, and relaxed with its cell in r²SCAN (our DFT code). The gap with vibrations is from one snapshot, so its difference from the gap at rest is noisy. A gap is at Γ. It passes over one filled level for every 20 anions, and up to as many empty ones that are spread over fewer than ten atoms. The optical permittivity is from r²SCAN in VASP.", "check_against_measurements": {"summary": "Barriers for holes were compared with 18 photoemission values from three groups, mostly of simple oxides on GaN. A change of insulator within one group's values was 0.63 eV off, against 1.03 eV for predicting no change, but among the metal oxides alone it was hardly better than predicting no change. Barriers for electrons failed the same check (1.6 eV off, no better than no change), and oxynitrides, the interface's own dipole and the other properties are unchecked.", "properties": {"barrier for holes": {"bar": "missed, with an error in a change of 0.63 eV, where 0.5 was allowed and predicting no change gives 1.03", "least_change_taken_as_resolved": "0.65 eV"}}, "failed": {"barrier for electrons": "an error in a change of 1.63 eV, against a bar of 0.50 and 1.60 for predicting no change"}}, "known_limit": "Against 12 measured cases on GaN and SiC, ten of this method's conduction edges were within about 0.8 eV, as often high as low. MgO's was about 3 eV too low, and that of an oxide of Al and Ti 1.5 eV too high. So a change in the barrier for electrons between insulators was no better than predicting none.", "caveats": ["By our own rule, a cell is partly crystallised if its cations' strongest Bragg peak is over half a perfect crystal's. Glassy ones have 0.15 to 0.4 of it, and some lie between.", "The hybrid's gaps of these glasses can miss those of real films by about 2 eV either way. Silica's is 9.9 eV against a measured 8.9 (Afanas'ev and Stesmans, 2000), and MgO's barriers on GaN are 2.3 eV for holes and 0.1 for electrons, against a measured 1.2 and 2.8 (Supardan and colleagues, 2019)."], "quench_ps": 13.8, "partly_crystallised": false, "density_g_cm3": 3.68, "optical_permittivity_zz": 3.072, "gap_ev": {"r2scan": 2.669, "hse06": 3.601, "dielectric_dependent_pbe0": 4.968, "dielectric_dependent_pbe0_with_vibrations": 4.791}, "cations": {"Mg": {"anions_around": 4.241, "median_bond_angstrom": 2.007}, "Sr": {"anions_around": 5.448, "median_bond_angstrom": 2.519}}, "largest_force_left_ev_angstrom": 0.031, "structure_from_learned_potential": {"lattice_angstrom": [[12.35, 0.0, 0.0], [0.0, 12.35, 0.0], [0.0, 0.0, 12.35]], "sites_fractional": [["O", 0.8108, 0.8154, 0.203], ["Sr", 0.4025, 0.5534, 0.4553], ["O", 0.1204, 0.227, 0.6083], ["Mg", 0.8327, 0.0838, 0.4525], ["Mg", 0.7648, 0.2782, 0.6224], ["O", 0.7814, 0.1654, 0.7318], ["Sr", 0.3778, 0.3537, 0.9806], ["Mg", 0.9089, 0.6624, 0.9755], ["Mg", 0.9813, 0.1716, 0.0946], ["O", 0.9589, 0.8321, 0.6968], ["O", 0.3127, 0.7252, 0.1541], ["Sr", 0.6212, 0.0676, 0.7122], ["O", 0.4698, 0.95, 0.8929], ["O", 0.5548, 0.1225, 0.033], ["Mg", 0.16, 0.7308, 0.1236], ["O", 0.6863, 0.8742, 0.0118], ["O", 0.4489, 0.6941, 0.3177], ["Mg", 0.6321, 0.2614, 0.0463], ["O", 0.5304, 0.3846, 0.0977], ["O", 0.436, 0.217, 0.2966], ["O", 0.2059, 0.0755, 0.2881], ["Sr", 0.8499, 0.0149, 0.8634], ["O", 0.1111, 0.7444, 0.2789], ["Mg", 0.4519, 0.787, 0.4433], ["O", 0.1039, 0.4367, 0.4898], ["O", 0.4928, 0.4485, 0.8395], ["Mg", 0.4418, 0.0311, 0.5359], ["Mg", 0.1313, 0.4353, 0.3295], ["O", 0.9291, 0.6363, 0.8219], ["Mg", 0.8592, 0.9258, 0.6162], ["Sr", 0.8671, 0.3846, 0.1607], ["Mg", 0.8256, 0.7756, 0.7971], ["Sr", 0.0896, 0.4226, 0.6875], ["Sr", 0.8108, 0.5149, 0.7323], ["O", 0.4796, 0.4221, 0.3384], ["Mg", 0.5582, 0.3255, 0.2414], ["O", 0.5442, 0.6838, 0.0869], ["O", 0.2568, 0.5325, 0.3186], ["O", 0.8935, 0.8275, 0.942], ["Sr", 0.2989, 0.7733, 0.6557], ["Sr", 0.0817, 0.8055, 0.8852], ["O", 0.9816, 0.4828, 0.2899], ["Sr", 0.5056, 0.2865, 0.5004], ["O", 0.3475, 0.1583, 0.5238], ["Mg", 0.218, 0.3207, 0.5132], ["O", 0.7693, 0.8999, 0.4822], ["Mg", 0.8272, 0.9066, 0.0702], ["Mg", 0.9956, 0.6781, 0.6834], ["Sr", 0.1358, 0.4633, 0.0285], ["O", 0.2917, 0.7319, 0.4674], ["O", 0.3126, 0.5454, 0.9877], ["O", 0.419, 0.6895, 0.7829], ["Mg", 0.6958, 0.7389, 0.0977], ["Mg", 0.1845, 0.2117, 0.1984], ["O", 0.9023, 0.6018, 0.5716], ["O", 0.2101, 0.2875, 0.3548], ["O", 0.209, 0.3656, 0.8426], ["O", 0.1574, 0.8674, 0.0491], ["O", 0.0465, 0.6425, 0.0525], ["Mg", 0.953, 0.1905, 0.6516], ["Sr", 0.1171, 0.6364, 0.4714], ["O", 0.7173, 0.0463, 0.3264], ["Sr", 0.9122, 0.4265, 0.4682], ["O", 0.2572, 0.3439, 0.143], ["O", 0.9421, 0.05, 0.5673], ["O", 0.8642, 0.0632, 0.0757], ["Sr", 0.2875, 0.0013, 0.0655], ["Sr", 0.5634, 0.8214, 0.7647], ["O", 0.1467, 0.6301, 0.6751], ["Mg", 0.274, 0.7031, 0.3079], ["Mg", 0.4604, 0.7821, 0.1912], ["Mg", 0.3456, 0.9748, 0.7979], ["O", 0.5345, 0.6983, 0.5488], ["O", 0.9867, 0.3135, 0.0147], ["O", 0.7007, 0.6732, 0.7417], ["Sr", 0.1018, 0.0111, 0.6673], ["O", 0.6534, 0.3872, 0.6513], ["O", 0.9078, 0.3512, 0.6869], ["Mg", 0.5942, 0.3345, 0.7976], ["Sr", 0.5444, 0.5622, 0.6898], ["Mg", 0.8137, 0.9147, 0.3238], ["Sr", 0.135, 0.196, 0.9068], ["O", 0.4298, 0.9466, 0.6659], ["O", 0.7911, 0.6081, 0.0664], ["Sr", 0.0768, 0.9484, 0.2228], ["Sr", 0.6199, 0.5204, 0.9857], ["O", 0.5068, 0.206, 0.7877], ["O", 0.5897, 0.1082, 0.533], ["O", 0.3443, 0.3976, 0.5886], ["O", 0.7464, 0.9064, 0.7307], ["O", 0.4595, 0.9259, 0.1364], ["O", 0.3108, 0.1134, 0.8796], ["O", 0.6975, 0.3441, 0.9242], ["Mg", 0.3405, 0.3534, 0.2829], ["Mg", 0.5599, 0.957, 0.0208], ["Mg", 0.4664, 0.1143, 0.9055], ["Sr", 0.7279, 0.7184, 0.5448], ["O", 0.9303, 0.019, 0.3323], ["Sr", 0.3099, 0.5263, 0.7923], ["O", 0.4903, 0.9377, 0.4146], ["O", 0.2131, 0.8985, 0.7774], ["O", 0.6985, 0.2553, 0.1933], ["O", 0.9996, 0.118, 0.7968], ["O", 0.851, 0.2384, 0.494], ["Mg", 0.6354, 0.9839, 0.4478], ["Mg", 0.3118, 0.1488, 0.3724], ["O", 0.9473, 0.2279, 0.2374], ["Sr", 0.0415, 0.1653, 0.4039], ["Mg", 0.8117, 0.1339, 0.2259], ["Sr", 0.8665, 0.2782, 0.8673], ["Sr", 0.4138, 0.5505, 0.1747], ["Sr", 0.9399, 0.6609, 0.2206], ["Sr", 0.3268, 0.2389, 0.7121], ["Sr", 0.5412, 0.0674, 0.238], ["Sr", 0.3835, 0.7325, 0.9706], ["O", 0.1275, 0.1206, 0.084]]}, "structure_after_r2scan": {"lattice_angstrom": [[12.122, -0.071, -0.215], [-0.071, 12.338, 0.036], [-0.215, 0.036, 12.597]], "sites_fractional": [["O", 0.8054, 0.8165, 0.2052], ["Sr", 0.4007, 0.5558, 0.4494], ["O", 0.1308, 0.2346, 0.6089], ["Mg", 0.8409, 0.0774, 0.463], ["Mg", 0.7738, 0.2665, 0.6258], ["O", 0.7922, 0.1483, 0.7304], ["Sr", 0.3765, 0.3481, 0.9849], ["Mg", 0.8991, 0.6555, 0.974], ["Mg", 0.9807, 0.1636, 0.0858], ["O", 0.9776, 0.833, 0.7031], ["O", 0.2959, 0.7292, 0.1455], ["Sr", 0.6237, 0.0539, 0.712], ["O", 0.5091, 0.9702, 0.8628], ["O", 0.5525, 0.1314, 0.0337], ["Mg", 0.1386, 0.7339, 0.1319], ["O", 0.678, 0.8692, 0.0149], ["O", 0.4423, 0.7076, 0.3097], ["Mg", 0.6378, 0.2658, 0.0518], ["O", 0.5335, 0.3866, 0.0995], ["O", 0.4363, 0.2238, 0.2905], ["O", 0.1924, 0.0829, 0.301], ["Sr", 0.8678, 0.0075, 0.86], ["O", 0.1014, 0.7417, 0.2846], ["Mg", 0.4389, 0.794, 0.4362], ["O", 0.1094, 0.4404, 0.4879], ["O", 0.4964, 0.4435, 0.8358], ["Mg", 0.4175, 0.0425, 0.5363], ["Mg", 0.1289, 0.4391, 0.3312], ["O", 0.9427, 0.6329, 0.823], ["Mg", 0.8722, 0.9287, 0.62], ["Sr", 0.8773, 0.3784, 0.1578], ["Mg", 0.8438, 0.7661, 0.7875], ["Sr", 0.0996, 0.4218, 0.6805], ["Sr", 0.8223, 0.5106, 0.7217], ["O", 0.485, 0.4288, 0.3348], ["Mg", 0.5627, 0.3284, 0.243], ["O", 0.535, 0.6866, 0.0831], ["O", 0.2574, 0.5334, 0.3081], ["O", 0.8806, 0.8174, 0.9353], ["Sr", 0.3224, 0.7689, 0.6561], ["Sr", 0.0789, 0.7897, 0.8981], ["O", 0.9725, 0.4823, 0.2966], ["Sr", 0.5118, 0.2935, 0.5053], ["O", 0.3443, 0.1832, 0.5141], ["Mg", 0.2316, 0.3237, 0.51], ["O", 0.7652, 0.9233, 0.486], ["Mg", 0.8279, 0.9005, 0.067], ["Mg", 0.0124, 0.6762, 0.687], ["Sr", 0.1364, 0.4639, 0.0217], ["O", 0.2866, 0.7318, 0.4645], ["O", 0.3172, 0.5395, 0.9842], ["O", 0.4442, 0.6879, 0.7915], ["Mg", 0.6882, 0.7377, 0.1058], ["Mg", 0.1622, 0.2157, 0.1998], ["O", 0.9167, 0.6014, 0.5762], ["O", 0.2112, 0.2973, 0.352], ["O", 0.2151, 0.3654, 0.838], ["O", 0.1024, 0.8696, 0.0668], ["O", 0.0374, 0.6325, 0.0565], ["Mg", 0.977, 0.1844, 0.6567], ["Sr", 0.111, 0.6405, 0.4725], ["O", 0.6908, 0.0415, 0.3092], ["Sr", 0.911, 0.425, 0.4694], ["O", 0.2514, 0.3425, 0.1372], ["O", 0.965, 0.0459, 0.5683], ["O", 0.8596, 0.0592, 0.0702], ["Sr", 0.2591, 0.9804, 0.0386], ["Sr", 0.6082, 0.7989, 0.8423], ["O", 0.1643, 0.6332, 0.6771], ["Mg", 0.2673, 0.7022, 0.3036], ["Mg", 0.4473, 0.7872, 0.1784], ["Mg", 0.3555, 0.9724, 0.8065], ["O", 0.5182, 0.7039, 0.5489], ["O", 0.9876, 0.3069, 0.0076], ["O", 0.71, 0.6644, 0.7442], ["Sr", 0.1263, 0.9937, 0.6766], ["O", 0.6653, 0.3816, 0.6555], ["O", 0.9174, 0.3414, 0.6888], ["Mg", 0.5983, 0.3327, 0.7958], ["Sr", 0.5455, 0.5587, 0.6873], ["Mg", 0.7946, 0.9204, 0.3201], ["Sr", 0.1417, 0.2017, 0.9103], ["O", 0.338, 0.9751, 0.6534], ["O", 0.7818, 0.6107, 0.0663], ["Sr", 0.0663, 0.9509, 0.236], ["Sr", 0.6135, 0.5183, 0.9832], ["O", 0.5145, 0.2031, 0.7743], ["O", 0.5756, 0.1096, 0.5414], ["O", 0.3562, 0.4094, 0.5905], ["O", 0.7543, 0.8903, 0.7232], ["O", 0.4445, 0.9254, 0.1087], ["O", 0.3165, 0.1117, 0.8792], ["O", 0.7, 0.3416, 0.9271], ["Mg", 0.3382, 0.3593, 0.2753], ["Mg", 0.5611, 0.9691, 0.0152], ["Mg", 0.4766, 0.1249, 0.8975], ["Sr", 0.7062, 0.7483, 0.5664], ["O", 0.9116, 0.0311, 0.3305], ["Sr", 0.3189, 0.5235, 0.7914], ["O", 0.4703, 0.9477, 0.4203], ["O", 0.2528, 0.8651, 0.8541], ["O", 0.7115, 0.2636, 0.196], ["O", 0.0211, 0.1045, 0.7954], ["O", 0.8486, 0.2334, 0.4937], ["Mg", 0.6202, 0.0024, 0.4422], ["Mg", 0.3105, 0.1623, 0.3659], ["O", 0.9774, 0.2254, 0.2279], ["Sr", 0.049, 0.1675, 0.4103], ["Mg", 0.8119, 0.1312, 0.2307], ["Sr", 0.8642, 0.274, 0.8638], ["Sr", 0.4122, 0.5541, 0.1716], ["Sr", 0.9279, 0.6562, 0.2208], ["Sr", 0.3259, 0.2344, 0.7082], ["Sr", 0.5141, 0.0663, 0.2249], ["Sr", 0.3676, 0.7281, 0.9624], ["O", 0.1305, 0.1173, 0.0802]]}, "run_times": ["r²SCAN and HSE06 on the channel's crystal in our DFT code (8 atoms): 8 s on 16 vCPUs (Intel Xeon).", "melt, quench and vibrations of the glass with PET-MAD, 6 runs (116 atoms): 2,060 to 2,735 s each on 4 vCPUs (AMD EPYC).", "r²SCAN relaxation of the glass in our DFT code, 6 runs (116 atoms): 131 to 851 s each on 16 vCPUs (AMD EPYC).", "levels of the glass in our DFT code, once with HSE06 and twice with dielectric-dependent PBE0, 6 runs (116 atoms): 345 to 571 s each on 16 vCPUs (AMD EPYC, Intel Xeon).", "melt and quench of the insulator on the channel with PET-MAD, 10 runs (288 atoms): 709 to 2,894 s each on 16 vCPUs (AMD EPYC, Intel Xeon).", "r²SCAN relaxation of the stack in our DFT code, 10 runs (384 atoms): 237 to 1,064 s each on 16 vCPUs (AMD EPYC, Intel Xeon)."]}